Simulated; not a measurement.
{"formula": "AuInCl4", "space_group": "I-4", "property": "refractive index and optical absorption", "method": {"name": "r²SCAN+rVV10 by independent particles, moved to HSE06's gap, without excitons, local fields, phonons or spin–orbit coupling", "program": "dft", "known_error": "In our tests on 54 crystals with direct gaps over 1.2 eV, it missed the refractive index measured below the gap by 3% on average, while Abbe numbers were about a quarter too high, and absorption near the edge was often only half the measured."}, "notes": ["If p, d or f levels of Au form a band edge, spin–orbit coupling mixes them, which can brighten a weak or forbidden transition, though not one that parity forbids.", "The onsets share the error of HSE06's gap. In our tests on 31 oxides and halides of Zn, Cd, Ga, In, Ge, Sn or Sb, HSE06's gap was nearly always narrower than the measured one, by 0.55 eV on average.", "The remaining notes are on the crystal's structure and ground state.", "In our tests on compounds of Rh, Ir, Pd, Pt or Au with oxygen or a halogen, the gap in r²SCAN+rVV10 was typically 30 to 50% narrower than HSE06's, which may itself be too wide.", "With spin–orbit coupling a gap in r²SCAN+rVV10 is usually too narrow, so it needn't be nearer the real one than the gap without."], "caution": "Some of these results are doubtful; see the notes after them.", "structure": {"cell": {"a": 5.472, "c": 10.893}, "sites": [["Au", "2a", 0, 0, 0], ["In", "2c", 0, 0.5, 0.25], ["Cl", "8g", 0.281, 0.2703, 0.1285]], "relaxed_in": "r²SCAN+rVV10", "starting_structure": "a guess, made by putting other elements into a structure that a learned potential had relaxed, and scaling its cell"}, "values": {"refractive_index_at_long_wavelengths": 1.89, "electronic_permittivity": 3.58, "refractive_index_at_589_nm": 1.95, "refractive_index_at_589_nm_by_polarisation": {"across c": 1.95, "along c": 1.94}, "birefringence_at_long_wavelengths": 0.012, "birefringence_at_589_nm": 0.013, "abbe_number": 19, "onset_of_direct_absorption_at_1_per_μm_eV": 3.05, "onset_above_band_gap_eV": 0.08, "onset_of_direct_absorption_at_10_per_μm_eV": 4.29, "direct_absorption_at_589_nm_per_μm": 0, "efficiency_of_an_ideal_solar_cell_0.5_μm_thick_by_direct_absorption_percent": 3.9}, "ground_state": {"method": "r²SCAN+rVV10", "program": "dft", "energy_above_hull_meV_per_atom": 203, "magnetic_order": "none"}, "notes_on_the_results": {"notes": ["Every transition is moved up by 1.01 eV, which makes the least direct gap 3.01 eV, as in HSE06. The band gap in HSE06 is 2.97 eV, and without phonons nothing is absorbed between the two.", "The transition across r²SCAN+rVV10's least direct gap, at Γ, is weak: its Kane energy 2|p|²/m is 0.97 eV, as a mean over polarisations (1.5 across c and 0.00 along c). That is summed over the 2 transitions within about 0.03 eV of the lowest. The first transition at that point whose mean Kane energy is 1 eV or more lies 2.93 eV higher.", "The polarisations' onsets lie close together: their spread, from where one reaches 1 per μm to where all do, is 0.07 eV.", "Up to 10 eV, the mean ε₂, smoothed by 0.1 eV, has peaks of 1.0 at 4.4 eV, 1.6 at 5.2 eV, 4.5 at 7.7 eV and 4.1 at 9.0 eV.", "Sunlight (AM1.5G) offers 2.0 mA/cm² above the band gap of 2.97 eV, of which a film 500 nm thick on a mirror, with no reflection at its front, absorbs 1.6. With only the radiative loss of a perfect absorber with that gap, a film's efficiency would be 3.9%.", "Spin–orbit coupling, which is left out, narrows the least direct gap by 0.27 eV, and may move the onsets by as much. The Abbe number would be lower, with the edge so near to blue light."]}, "run_times": {"this_property": ["HSE06 single point with band energies (6 atoms, 75 k-points, bands at 5 k-points): 30 s on 16 vCPUs (Intel Xeon).", "r²SCAN+rVV10 single point with independent-particle optics (6 atoms, 5×5×5 k-mesh, 60 bands, k·p interpolation between the k-points): 28 s on 4 vCPUs (Intel Xeon).", "r²SCAN+rVV10 single point with independent-particle optics (6 atoms, 5×5×5 k-mesh, 1 k-point for the optics, 12 empty bands): 30 s on 4 vCPUs (Intel Xeon).", "Together these used 12 vCPU-minutes."]}}